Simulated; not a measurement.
{"formula": "CrRh2", "space_group": "P6_3/mmc", "property": "relaxed structure and formation energy", "method": {"name": "r²SCAN", "program": "dft", "known_error": "On magnetic metals in our tests, it missed measured formation enthalpies by 0.08 eV per atom and volumes by 2% on average. Its competing phases and elements may have used any of our builds. Put on one zero, their energies agreed within 0.13 meV per atom in nine of ten, but about one magnetic run in fifty ended in another state."}, "notes": ["A learned potential took the relaxation's first steps, and DFT finished it. No distortion of lower symmetry was looked for, except any that an order of spins or orbitals brings, so the crystal may be unstable against one.", "The hull is built from a list of measured and predicted phases of these elements, in the same method. Most of those were relaxed by a learned potential and then loosely by DFT, which in a few left the potential's cell as it was.", "In our tests the cohesive energies of 22 transition metals missed by 0.4 eV per atom on average, and a compound carries its elements' errors in proportion.", "The states at the Fermi level are averaged over about 0.1 eV.", "The formation energy is relative to antiferromagnetic bcc Cr and fcc Rh.", "r²SCAN puts the magnetic metals Cr, Fe and Co too low in energy beside many of their compounds, so one that has been made can seem unstable, most of all where that element is among its competing phases. In our tests, the formation energies of CoSb, Co₂P, Zr₂Co, HfCo₂, FeGe, FeSi and Cr₃Si lay about 0.1 to 0.2 eV per atom above measured ones, but those of Pt's alloys with Cr or Fe (CrPt₃, FePt, FePt₃ and Fe₃Pt) lay about as far below.", "r²SCAN can give a metal moments that are too large, or that the real one lacks, and can choose the wrong order."], "caution": "Some of these results are doubtful; see the notes after them.", "structure": {"cell": {"a": 2.697, "c": 12.861}, "sites": [["Cr", "2b", 0, 0, 0.25], ["Rh", "4f", "1/3", "2/3", 0.0912]], "relaxed_in": "r²SCAN", "before_relaxation": {"source": "a calculated one from the Alexandria database", "space_group": "P6_3/mmc", "cell": {"a": 2.681, "c": 12.928}, "sites": [["Cr", "2b", 0, 0, 0.25], ["Rh", "4f", "1/3", "2/3", 0.0939]]}}, "values": {"formation_energy_eV_per_atom": -0.087, "energy_above_hull_meV_per_atom": 66, "cohesive_energy_eV_per_atom": 4.88, "band_gap_eV": 0.0, "states_at_fermi_level_per_eV_per_atom": 0.73, "unenhanced_sommerfeld_coefficient_mJ_per_K2_per_mol_of_atoms": 1.72, "density_g_per_cm3": 10.57, "volume_Å3_per_atom": 13.5, "magnetic_order": "antiferromagnetic", "kind_of_order_is_decided_in_this_method": true, "net_moment_μB_per_formula_unit": 0.0, "dimensions_of_bonding": 3, "is_polar": false, "nearest_neighbours_Å": {"Cr–Rh": 2.57}, "neighbours": {"Cr": "6 Rh at 2.57 Å and 6 Cr at 2.70 Å [anticuboctahedron]", "Rh": "3 Cr at 2.57 Å and 9 Rh (6 at 2.70 and 3 at 2.82 Å) [cuboctahedron]"}, "lowest_mixture_of_other_formulas": [{"formula": "CrRh3", "space_group": "Pm-3m", "share_of_atoms": 0.667, "formation_energy_eV_per_atom": -0.155, "structure_is_from": "the Materials Project"}, {"formula": "CrRh", "space_group": "P4/mmm", "share_of_atoms": 0.333, "formation_energy_eV_per_atom": -0.15, "structure_is_by_analogy": true}], "energy_above_that_mixture_meV_per_atom": 66}, "notes_on_the_results": {"notes": ["Another structure of this formula, one from Alexandria in space group Pnma, lies 14 meV per atom below the crystal. That structure has a formation energy of −0.102 eV per atom and 13.5 Å³ per atom, and is listed with 12 atoms in its primitive cell. On its own mesh of k-points, that structure's gap is zero in r²SCAN.", "In its magnetic order, a distortion strains the crystal by up to 0.6% and shifts atoms by up to 0.02 Å, which is averaged out in the structure that is given."]}, "run_times": {"relaxation_and_ground_state": ["The learned potential PET-OMat, first guess at the structure, which DFT may not use (6 atoms): 11 s on 4 vCPUs (AMD EPYC).", "r²SCAN single point, 15 runs: from 5 s (6 atoms, 1,024 k-points, light settings) to 26 s (6 atoms, 1,296 k-points, spin-polarised) on 4 vCPUs (AMD EPYC), summing to 3.1 min.", "r²SCAN single point, 15 runs (spin-polarised): from 8 s (12 atoms, 384 k-points, light settings) to 67 s (24 atoms, 192 k-points, light settings) on 16 vCPUs (AMD EPYC), summing to 5.3 min.", "r²SCAN relaxation, 2 runs (6 atoms): 10 s (588 k-points, 7 steps) and 23 s (507 k-points, spin-polarised, 8 steps) on 4 vCPUs (AMD EPYC).", "r²SCAN relaxation, 5 runs: from 7 s (6 atoms, 1,444 k-points, 5 steps) to 51 s (24 atoms, 120 k-points, spin-polarised, 7 steps) on 16 vCPUs (AMD EPYC), summing to 1.8 min.", "r²SCAN single point, 2 runs (6 atoms, spin-polarised, light settings): 20 s (784 k-points) and 21 s (588 k-points) on 4 vCPUs (AMD EPYC).", "r²SCAN single point with band energies (12 atoms, 576 k-points, bands at 270 k-points, spin-polarised): 29 s on 16 vCPUs (AMD EPYC).", "Together these used 2.3 vCPU-hours."]}}